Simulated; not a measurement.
{"formula": "FePt4CuGa2", "space_group": "P4/mmm", "property": "orbital make-up of the electronic states", "method": {"name": "r²SCAN, with Löwdin's projections of the states", "program": "our DFT code", "known_error": "In our tests on 61 crystals, our DFT code and VASP agreed within 0.05 eV on a centre and 1 point on a share nine times in ten, but another choice of orbitals often changes a share by 10 to 60% of itself, and typically moves a centre by 0.1 eV, or by 0.3 for an early metal's d and 0.7 for a metal's p."}, "notes": ["Our DFT code projects the states on free atoms' orbitals, made orthogonal by Löwdin's method, and our own script averages over energy, so counts and shares are approximate.", "A shell's centre is the mean energy of the middle 80% of its filled states, over all its element's atoms, and its marks are the means around their 10% and 90% points. Its count includes its share of the bonds, so a formally empty shell has one too.", "Energies are from the Fermi level, and states are counted down to −12 eV, or −17 for Ga 4s and Ga 4p. A shell may have gaps between its marks, so its centre is a mean and needn't be a level. Weight in a distant band can pull a mark far out, and the centre too.", "Densities of states are of both spins, and are converged to about 5%, except beside narrow peaks and in dips. Those at the Fermi level are averaged over about 0.1 eV, so beside a steep edge they take in its tail.", "The rest of the states lies in shells that aren't named, such as most elements' outer s, or in no orbital, as between the atoms. Most metals' empty p shells aren't projected on, so their neighbours' counts and shares take in part of that weight.", "These states are calculated without spin–orbit coupling, which would split Pt 5d.", "The remaining notes are on the crystal's structure and ground state.", "r²SCAN puts the magnetic metals Cr, Fe and Co too low in energy beside many of their compounds, so one that has been made can seem unstable, most of all where that element is among its competing phases.", "r²SCAN can give a metal moments that are too large, or that the real one lacks, and can choose the wrong order."], "structure": {"cell": {"a": 4.509, "c": 5.587}, "sites": [["Fe", "1a", 0, 0, 0], ["Pt", "4i", 0, 0.5, 0.2487], ["Cu", "1d", 0.5, 0.5, 0.5], ["Ga", "1b", 0, 0, 0.5], ["Ga", "1c", 0.5, 0.5, 0]], "relaxed_in": "r²SCAN", "starting_structure": "a calculated one from the Open Quantum Materials Database"}, "values": {"filled_shells": {"Fe 3d": {"electrons_per_atom": 6.5, "centre_eV": -3.73, "lower_mark_eV": -5.8, "upper_mark_eV": -1.0}, "Pt 5d": {"electrons_per_atom": 9.1, "centre_eV": -3.74, "lower_mark_eV": -6.0, "upper_mark_eV": -1.5}, "Cu 3d": {"electrons_per_atom": 9.7, "centre_eV": -2.64, "lower_mark_eV": -4.5, "upper_mark_eV": -1.4}, "Ga 4s": {"electrons_per_atom": 1.2, "centre_eV": -7.87, "lower_mark_eV": -10.0, "upper_mark_eV": -2.4}, "Ga 4p": {"electrons_per_atom": 2.4, "centre_eV": -4.71, "lower_mark_eV": -7.6, "upper_mark_eV": -1.0}}, "states_at_the_fermi_level_per_eV_per_atom": 0.36, "mean_states_per_eV_per_atom_in_ranges_from_the_fermi_level": {"−1.5 to 0 eV": 0.59, "−0.3 to 0 eV": 0.38, "0 to 0.3 eV": 0.33, "0 to 1.5 eV": 0.51}, "shares_at_the_fermi_level_percent": {"Pt 5d": 34, "Fe 3d": 28, "Ga 4p": 17, "Cu 3d": 4, "Ga 4s": 3, "the rest": 14}, "states_at_the_fermi_level_per_eV_per_atom_of_its_element": {"Fe 3d": 0.79, "Pt 5d": 0.24, "Cu 3d": 0.11, "Ga 4s": 0.05, "Ga 4p": 0.25}}, "ground_state": {"method": "r²SCAN", "program": "our DFT code", "energy_above_hull_meV_per_atom": 49, "magnetic_order": "ferromagnetic"}, "notes_on_the_results": {"notes": ["Within 1.5 eV of the Fermi level the density of states, per eV and atom and averaged over about 0.1 eV, is highest (1.14) at −1.45 eV. Within 1.5 eV of the Fermi level it is lowest (0.29) at +0.35 eV."]}, "run_times": {"this_property": ["Our DFT code, r²SCAN single point with density of states (8 atoms, 448 k-points, 2,700-point k-mesh for the density of states, spin-polarised): 36 s on 16 vCPUs (AMD EPYC)."]}}